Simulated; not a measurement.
{"formula": "Fe3B7O14", "space_group": "Cc", "property": "effective masses", "method": {"name": "r²SCAN+U without spin–orbit coupling or phonons, as the bare bands' conductivity masses, averaged over each edge's carriers at 300 K", "program": "The DFT code and BoltzTraP2 26.3.1"}, "notes": ["A carrier's mass is the harmonic mean over directions.", "The distance to the next band is the least at one k-point, among the states within 0.1 eV of the edge.", "A density-of-states mass is that of one band with both spins which would hold as many carriers.", "The moments are held in their order, which a real crystal may have lost at 300 K. Another order, even of nearly the same energy, can halve or double a heavy mass.", "Values are capped at 50 mₑ. A heavier mass is only rough, and the interpolation's noise can make it far too light.", "These masses can depend strongly on the U, and with the same U two codes differed by a quarter in one of our tests. Real carriers in such a crystal may hop as small polarons, which are left out.", "Coordinates of k are in the reciprocal axes of the conventional cell.", "The remaining notes are on the crystal's structure and ground state.", "In our tests on oxides, the gap in r²SCAN with a U missed measured ones by 0.5 eV on average, and was about as often too wide as too narrow.", "r²SCAN+U can choose the wrong magnetic order, or give one to a crystal that really has none.", "With a U, an order of the d orbitals can distort a crystal far more than it really does."], "caution": "Some of these results are doubtful; see the notes after them.", "values": {"electron_mass_mₑ": "over 50", "electron_masses_by_direction_mₑ": {"along c": "over 50", "normal to the bc plane": "over 50", "along b": "over 50"}, "electron_density_of_states_mass_mₑ": 22, "effective_density_of_conduction_states_at_300_K_per_cm3": 2.7e+21, "conduction_bottom_at": "zone-boundary point k = (1, 0, 0)", "distance_to_the_next_conduction_band_of_its_spin_eV": 0.0, "distance_to_the_conduction_bottom_of_the_other_spin_eV": 2.34, "hole_mass_mₑ": "over 50", "hole_masses_by_direction_mₑ": {"at 6° from c": "over 50", "along b": "over 50", "at 6° from the normal to the bc plane": "over 50"}, "hole_density_of_states_mass_mₑ": 20, "effective_density_of_valence_states_at_300_K_per_cm3": 2.3e+21, "valence_top_at": "Γ", "distance_to_the_next_valence_band_of_its_spin_eV": 0.0, "distance_to_the_valence_top_of_the_other_spin_eV": 0.97}, "structure": {"cell": {"a": 14.727, "b": 8.488, "c": 8.597, "beta": 125.33}, "sites": [["Fe", "4a", 0, 0.0562, 0], ["Fe", "4a", 0.0004, 0.4402, 0.0105], ["Fe", "4a", 0.3102, 0.2516, 0.5114], ["B", "4a", 0.0102, 0.2532, 0.7166], ["B", "4a", 0.1507, 0.2486, 0.6515], ["B", "4a", 0.185, 0.2518, 0.0563], ["B", "4a", 0.2545, 0.0016, 0.7184], ["B", "4a", 0.2553, 0.492, 0.7172], ["B", "4a", 0.3361, 0.0962, 0.0549], ["B", "4a", 0.3364, 0.4026, 0.0518], ["O", "4a", 0.0714, 0.3323, 0.6506], ["O", "4a", 0.082, 0.1743, 0.9032], ["O", "4a", 0.1457, 0.0865, 0.6447], ["O", "4a", 0.1627, 0.4115, 0.0766], ["O", "4a", 0.2317, 0.163, 0.2306], ["O", "4a", 0.2315, 0.3256, 0.6499], ["O", "4a", 0.2696, 0.251, 0.0059], ["O", "4a", 0.2746, 0.485, 0.4016], ["O", "4a", 0.2794, 0.0273, 0.58], ["O", "4a", 0.3472, 0.0566, 0.9037], ["O", "4a", 0.359, 0.4662, 0.2321], ["O", "4a", 0.4407, 0.3707, 0.0769], ["O", "4a", 0.445, 0.1271, 0.23], ["O", "4a", 0.4658, 0.2666, 0.5798]], "relaxed_in": "r²SCAN+U (U = 2.5 eV on Fe)", "starting_structure": "a guess, made by putting other elements into another crystal's structure, and relaxing or resizing it with learned potentials"}, "ground_state": {"method": "r²SCAN+U", "program": "dft", "energy_above_hull_meV_per_atom": 0, "magnetic_order": "ferrimagnetic"}, "notes_on_the_results": {"notes": ["Electrons, whose edge lies at the zone-boundary point k = (1, 0, 0): 150 mₑ along c, 1700 normal to the bc plane and 2600 along b, with a harmonic mean of 400. Their density-of-states mass, that of one band with both spins which would hold as many carriers as all their valleys do, is 22.4 mₑ. At the edge's own wavevector, the next band of its spin lies 0.03 eV higher. Among the states within 0.1 eV of the edge, that vertical distance falls to zero. The other spin's edge lies about 2.34 eV higher.", "Holes, whose edge lies at Γ: 89 mₑ at 6° from c, 130 along b and 260 at 6° from the normal to the bc plane, with a harmonic mean of 130. Their density-of-states mass, that of one band with both spins which would hold as many carriers as all their valleys do, is 20.5 mₑ. At the edge's own wavevector, the next band of its spin lies 0.06 eV lower. Among the states within 0.1 eV of the edge, that vertical distance falls to zero. The other spin's edge lies about 0.97 eV lower.", "The interpolation failed our checks on a uniform k-mesh of 125 points, so these masses are from one of 343, with any finer points near the band edges.", "A check of the slopes at some points suggests that the interpolation makes the holes about 10% too heavy.", "The remaining notes are on the crystal's structure and ground state.", "The crystal's relaxation began in space group R3c with 48 atoms in the primitive cell, and didn't keep that symmetry.", "Against the structure on which the magnetic orders were first compared, the lowest one's relaxation shifts atoms by up to 0.16 Å."], "on_the_method": {"known_error": "We have no test on magnets or on bands as narrow as its electrons' and holes', whose masses depend strongly on the functional and the U, and whose real carriers often hop as small polarons."}}, "run_times": {"this_property": ["r²SCAN+U single point with band energies, 14 runs (48 atoms, 108 k-points, spin-polarised): from 63 s (bands at 2 k-points) to 4.4 min (bands at 160 k-points) on 16 vCPUs (AMD EPYC), summing to 41 min.", "BoltzTraP2, band interpolation and Boltzmann transport, 2 runs (48 atoms, 11 bands): 4 s (39 irreducible k-points) and 4 s (110 irreducible k-points) on 4 vCPUs (Intel Xeon).", "Together these used 11 vCPU-hours."]}}